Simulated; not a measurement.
{"formula": "BaMgBiF", "space_group": "P4/nmm", "property": "Seebeck coefficient against doping and temperature", "of": {"carriers": "holes"}, "method": {"name": "Boltzmann equation at a constant relaxation time, on r²SCAN's bands with spin–orbit coupling and without rVV10", "program": "The DFT code and BoltzTraP2 26.3.1", "known_error": "In our tests on 18 doped crystals with gaps under 1 eV in r²SCAN, it missed 76 measured coefficients by 24 μV/K in the median, and nine in ten by under 100. Our checks add no k-points between the lines that a note describes, so a value can occasionally be off by several times what they show, above all where many bands cross near an edge, as in a supercell."}, "notes": ["Each mass is that of one parabolic band with as many holes and the same conductivity or Seebeck coefficient. Those are of the holes alone, and count the undoped crystal's own among them.", "While one sign of carrier conducts, the coefficient depends on how the relaxation time changes with energy, and not on its length. The second set of values has scattering in proportion to the density of states, which in doped crystals missed measurements by more, nearly always falling short, and sometimes had the wrong sign.", "Doping only moves the Fermi level in the static crystal's bands, which is crude at 10²¹ per cm³. Phonon drag and polarons are left out, and whether the crystal can be so doped or so heated isn't calculated.", "The remaining notes are on the crystal's structure and ground state.", "Without spin–orbit coupling, the gap in r²SCAN+rVV10 of a compound of Pb, Bi or Po can be far wider than the real one, as it is in PbTe and Bi₂Te₃.", "With spin–orbit coupling a gap in r²SCAN+rVV10 is usually too narrow, so it needn't be nearer the real one than the gap without."], "caution": "Some of these results are doubtful; see the notes after them.", "structure": {"origin_choice": 2, "cell": {"a": 4.656, "c": 9.748}, "sites": [["Ba", "2c", 0.25, 0.25, 0.3655], ["Mg", "2a", 0.75, 0.25, 0], ["Bi", "2c", 0.25, 0.25, 0.8156], ["F", "2b", 0.75, 0.25, 0.5]], "relaxed_in": "r²SCAN+rVV10", "starting_structure": "a calculated one, made by putting other elements into a structure from the Materials Project or the Crystallography Open Database and relaxing it with the learned potential PET-OMat"}, "values": {"net_doping_per_cm3": [1e+18, 1e+19, 1e+20, 1e+21], "seebeck_coefficient_microvolt_per_K": {"300 K": [458, 260, 79, 40], "600 K": [530, 333, 148, 70], "900 K": [422, 392, 208, 95]}, "seebeck_coefficient_with_scattering_by_density_of_states_microvolt_per_K": {"300 K": [442, 245, 57, 26], "600 K": [496, 299, 102, 29], "900 K": [285, 334, 143, 36]}, "seebeck_coefficient_by_axis_microvolt_per_K": {"a": {"300 K": [458, 260, 79, 40], "600 K": [530, 333, 148, 69], "900 K": [444, 392, 208, 94]}, "c": {"300 K": [526, 337, 143, 76], "600 K": [584, 413, 212, 148], "900 K": [-624, 361, 294, 164]}}, "conductivity_over_relaxation_time_1e18_per_ohm_m_s": {"300 K": [0.065, 0.64, 5.5, 31], "600 K": [0.055, 0.54, 4.8, 31], "900 K": [0.059, 0.46, 4.2, 30]}, "conductivity_over_relaxation_time_by_axis_1e18_per_ohm_m_s": {"a": {"300 K": [0.098, 0.97, 8.3, 46], "600 K": [0.082, 0.81, 7.2, 46], "900 K": [0.086, 0.69, 6.3, 45]}, "c": {"300 K": [0.00018, 0.0018, 0.031, 0.35], "600 K": [0.00029, 0.0029, 0.035, 0.48], "900 K": [0.0035, 0.0039, 0.039, 0.58]}}, "undoped_seebeck_coefficient_microvolt_per_K": {"600 K": -66, "900 K": -72}, "undoped_seebeck_coefficient_with_scattering_by_density_of_states_microvolt_per_K": {"600 K": -344, "900 K": -216}, "undoped_seebeck_coefficient_by_axis_microvolt_per_K": {"a": {"600 K": -5, "900 K": -16}, "c": {"600 K": -862, "900 K": -674}}, "undoped_conductivity_over_relaxation_time_1e18_per_ohm_m_s": {"600 K": 0.0016, "900 K": 0.038}, "undoped_conductivity_over_relaxation_time_by_axis_1e18_per_ohm_m_s": {"a": {"600 K": 0.0022, "900 K": 0.053}, "c": {"600 K": 0.00034, "900 K": 0.0098}}, "undoped_carriers_of_each_sign_per_cm3": {"600 K": 1.3e+16, "900 K": 3.6e+17}, "fermi_level_below_the_valence_band_top_eV": {"300 K": [-0.08, -0.02, 0.08, 0.36], "600 K": [-0.21, -0.09, 0.06, 0.35], "900 K": [-0.36, -0.19, 0.02, 0.33]}, "conductivity_mass_in_electron_masses": {"300 K": [0.43, 0.44, 0.51, 0.91], "600 K": [0.51, 0.52, 0.59, 0.92], "900 K": [0.61, 0.62, 0.67, 0.94]}, "seebeck_mass_in_electron_masses": {"300 K": [0.76, 0.74, 0.59, 1.3], "600 K": [0.67, 0.66, 0.64, 1.2], "900 K": [0.71, 0.71, 0.74, 1.1]}, "highest_power_factor_over_relaxation_time_1e10_W_per_m_K2_s": {"300 K": 5.3, "600 K": 15, "900 K": 27}, "doping_at_that_power_factor_per_cm3": {"300 K": 3e+19, "600 K": 9e+20, "900 K": 9e+20}, "seebeck_coefficient_at_that_power_factor_microvolt_per_K": {"300 K": 173, "600 K": 72, "900 K": 98}, "with_a_coefficient_of_at_least_100_microvolt_per_K": {"highest_power_factor_over_relaxation_time_1e10_W_per_m_K2_s": {"600 K": 11, "900 K": 27}, "doping_at_that_power_factor_per_cm3": {"600 K": 8e+19, "900 K": 9e+20}, "seebeck_coefficient_at_that_power_factor_microvolt_per_K": {"600 K": 161, "900 K": 101}}, "gap_of_these_bands_eV": 0.83}, "ground_state": {"method": "r²SCAN+rVV10", "program": "dft", "energy_above_hull_meV_per_atom": 0, "magnetic_order": "none"}, "notes_on_the_results": {"notes": ["The undoped crystal's own electrons and holes change the coefficient by 10 μV/K or more up to 10¹⁸ per cm³ at 900 K, and the second set's often at heavier doping and lower temperature too. Those values hang on the gap, and on giving electrons and holes the same relaxation time. r²SCAN usually makes a gap too narrow. HSE06 gives these bands a gap of 0.90 eV.", "The bands have a gap of 0.83 eV, against a gap of 1.38 eV without spin–orbit coupling.", "Within 0.3 eV of their top, the valence bands have maxima at Γ (one valley).", "The sums count the calculated bands' states within 1.2 eV of the band edges, with BoltzTraP2's limit on the Fermi function's argument (fd._FD_XMAX) set to 60. For the second set, our script finds the mean squared velocity at each energy in bins of 0.005 meV, on up to eight randomly shifted k-meshes.", "BoltzTraP2 interpolated the bands from 255 k-points that symmetry leaves distinct, and misses further points near the edges by about 1 meV. The crystal's lattice planes lie up to 9.7 Å apart, so each k-point near a band edge was put on a line of 12 across the zone, at right angles to those planes. As a check, the sums were repeated with lines of half as many, and with a Fourier series that is smoother from one line to the next, each time with other random shifts. That changes the given tables of Seebeck coefficients and conductivities by 1% or less, with a coefficient's size taken as at least 86 μV/K and at most 500.", "The undoped values hang on the gap, and the coefficient above all on the assumption that electrons and holes have the same relaxation time. At 600 K they hold only for a perfect crystal, since a real one's defects can outnumber so few carriers. At 300 K so few carriers cross the gap that they aren't given.", "The values without an axis are for grains of all orientations side by side. It can conduct under 5% as well along c as it does at best, so the coefficient there is of little use, and a few carriers of the other sign can set it.", "The highest power factor is sought among the dopings of 10¹⁷ to 10²¹ per cm³ that give the coefficient the carriers' own sign, and leave the Fermi level within 0.5 eV of the gap. At 600 and 900 K its coefficient is under 100 μV/K in size, so the carriers' own conduction of heat would leave a poor thermoelectric."]}, "run_times": {"this_property": ["r²SCAN single point, 2 runs (8 atoms): 9 s (75 k-points) and 16 s (192 k-points) on 4 vCPUs (AMD EPYC).", "r²SCAN single point with band energies, 2 runs (8 atoms, 75 k-points): 7 s (bands at 3 k-points) and 25 s (bands at 58 k-points) on 4 vCPUs (AMD EPYC).", "r²SCAN+SOC single point with band energies, 3 runs (8 atoms, 75 k-points): from 12 s (bands at 54 k-points) to 25 s (bands at 79 k-points) on 16 vCPUs (Intel Xeon), summing to 51 s.", "r²SCAN+SOC single point with band energies (8 atoms, 75 k-points, bands at 126 k-points): 2.6 min on 4 vCPUs (Intel Xeon).", "BoltzTraP2, band interpolation and Boltzmann transport, 3 runs (8 atoms, 5 bands): from 6 s (168 irreducible k-points) to 8 s (255 irreducible k-points) on 4 vCPUs (AMD EPYC), summing to 22 s.", "BoltzTraP2, band interpolation and search for valleys (8 atoms, 5 bands, 135 irreducible k-points): 2 s on 4 vCPUs (AMD EPYC).", "Together these used 30 vCPU-minutes."]}}